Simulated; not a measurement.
{"formula": "MgGa2SiAs4", "space_group": "I-42m", "property": "point defect", "of": {"defect": "Li on Mg's site"}, "method": {"name": "r²SCAN supercell at one k-point, searched from several starting structures in PBEsol, corrected for its size, and set against HSE06's band edges", "program": "VASP 6.6.1, with our DFT code for the band edges and the permittivity, and pydefect 0.10.1 for the correction", "known_error": "Twenty-four acceptors' levels were 0.26 eV from measured ones on average, and mostly too deep, and localised holes were up to 0.8 eV too deep; formation energies were 0.5 eV off for Schottky and Frenkel pairs, nearly all in halides, and a like calculation of neutral oxygen vacancies was 0.8 eV off."}, "notes": ["Charges from +1 to −1 were calculated, in a supercell of 48 atoms whose images lie 10.7 Å apart. There, at one mean-value k-point, away from Γ, VASP relaxed eight defect structures with PBEsol, and then, with r²SCAN, the best at each charge that the defect held. A relaxation stops, often at its first step in the second functional, once it is predicted to gain under 4 meV more in the first or 8 meV in the second, and that gain is counted. One that runs out of steps may have up to 50 meV left. The size correction (after Kumagai and Oba) uses a static permittivity of 12.5.", "Only the nearest neighbours are listed, so longer bonds may be left out.", "The remaining notes are on the crystal's structure and ground state.", "The gap in r²SCAN is typically 20 to 30% too narrow, by our tests."], "caution": "Some of these results are doubtful; see the notes after them.", "structure": {"cell": {"a": 5.769, "c": 11.111}, "sites": [["Mg", "2a", 0, 0, 0], ["Ga", "4d", 0, 0.5, 0.25], ["Si", "2b", 0, 0, 0.5], ["As", "8i", 0.2341, 0.2341, 0.3751]], "relaxed_in": "r²SCAN", "starting_structure": "a calculated one from the Alexandria database"}, "values": {"host_band_gap_eV": 1.55, "stable_charges": [0, -1], "further_charges_may_be_stable": true, "transition_levels": [{"charges": "0/-1", "above_valence_band_eV": 0.15, "below_conduction_band_eV": 1.4}], "formation_energy_with_fermi_level_at_valence_band_top_eV": {"0": 0.99, "-1": 1.13}, "formation_energy_with_fermi_level_in_mid_gap_eV": 0.36, "growth_for_these_energies": {"favours_the_defect": "most", "chemical_potentials_from_elements_at_0_K_eV": {"Li": -1.25, "Mg": -1.35}, "in_equilibrium_with": ["the phases into which the crystal would decompose, in its place", "solid MgSiAs₂ from the Materials Project", "solid SiAs (structure by analogy)", "solid SiAs₂ from the Materials Project", "solid LiMgAs from the Materials Project"]}, "unpaired_electrons": {"0": 1, "-1": 0}}, "ground_state": {"method": "r²SCAN", "program": "our DFT code", "energy_above_hull_meV_per_atom": 14, "magnetic_order": "none"}, "notes_on_the_results": {"notes": ["Aligned by the mean electrostatic potential, HSE06's valence-band top lies 0.19 eV below r²SCAN's, and its conduction-band bottom 0.19 eV above r²SCAN's, whose gap is 1.18 eV with the supercell's settings. Unless it is said below, a deep level stays put while those edges move, so its depth changes by that edge's shift.", "At the level (0/−1) the hole is localised on a pair of As that were 3.90 Å apart, though it is at the point of spreading. Its energy is taken from the orbital that it empties, in the distorted cell with that orbital filled, since r²SCAN would spread it out, and moves with the valence-band top from r²SCAN to HSE06. In our tests holes that spread this far over their neighbours came out 0.2 to 0.3 eV too deep in a cell of the usual size. So this acceptor may really be shallow. It isn't known whether the defect can turn positive, since no starting structure put a second hole into the first one's distortion.", "At a charge of −1, it has 4 As at 2.46 Å, where Mg had 4 As at 2.58 Å. At a charge of 0 the defect has the localised hole. It is shared by two As, which close from 3.90 to 3.58 Å and hold 36% and 15% of its orbital.", "These energies put the crystal 14 meV per atom above its competing phases of other formulas, which is within the functional's error, so it is taken as level with them, which narrows the chemical potentials' range or fixes them.", "These further numbers aren't settled. The distortion that traps the hole costs 0.52 eV, so that its light would peak at 0.88 eV.", "With the Fermi level less than 0.42 eV below the conduction-band bottom its energy is below zero, so it would form until it had pushed the Fermi level back."]}, "run_times": {"this_property": ["Our DFT code, r²SCAN single point (8 atoms, 75 k-points): 7 s on 4 vCPUs (AMD EPYC).", "Our DFT code, HSE06 single point with band energies (8 atoms, 75 k-points, bands at 2 k-points): 46 s on 16 vCPUs (AMD EPYC).", "Our DFT code, r²SCAN single point with band energies (8 atoms, 5×5×5 k-mesh, bands at 4 k-points): 8 s on 4 vCPUs (AMD EPYC).", "Our DFT code, r²SCAN DFPT Γ-point phonons, permittivity and Born charges with their ground state (8 atoms, 147 k-points, 8×8×8 k-mesh for the density and further k-points of its own for the field's response): 46 s on 16 vCPUs (AMD EPYC).", "pydefect, finite-size charge corrections, 10 runs: 2 to 3 s each on 4 vCPUs (AMD EPYC), summing to 21 s.", "Its runs, timed or not, include those on the perfect crystal, and any on an element, but not those behind its hull of competing phases."]}}